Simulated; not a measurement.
{"formula": "Hf6FeRu5", "space_group": "Immm", "property": "electric field gradients and quadrupole couplings", "method": {"name": "r²SCAN", "program": "dft", "known_error": "In our tests on 74 crystals, none a known magnet or with a U, 83 quadrupole couplings lay typically 10% from the measured ones, but small ones can be far off, and in four salts with nearly degenerate d orbitals Fe's Mössbauer splittings were mostly 1.6 to 3 times too large."}, "notes": ["The gradients are for atoms at rest. Vzz is the tensor's principal value of largest size. A coupling is the size of eQVzz/h, for the isotope's tabulated quadrupole moment Q (Stone, IAEA, INDC(NDS)-0833, 2021). A site's number counts its element's sites in the structure's order.", "Spin–orbit coupling is left out, which can move the gradients at and beside Hf. In our tests it moved some heavy elements' by next to nothing, and Bi's in Bi₂Se₃ by over half.", "The gradients are those of the magnetic state, whose order, uneven filling of the orbitals or slight distortion can give a site a gradient or an asymmetry that the structure's symmetry forbids. Where it makes a site's atoms differ, the largest is given. An NQR line leaves out the hyperfine field of that order, which would split it.", "The remaining notes are on the crystal's structure and ground state.", "r²SCAN puts the magnetic metals Cr, Fe and Co too low in energy beside many of their compounds, so one that has been made can seem unstable, most of all where that element is among its competing phases.", "r²SCAN can give a metal moments that are too large, or that the real one lacks, and can choose the wrong order."], "caution": "Some of these results are doubtful; see the notes after them.", "values": {"sites": {"Hf1": {"Vzz_1e21_V_per_m2": 3.01, "asymmetry": 0.55, "Vzz_axis": "along a", "isotope": "177Hf", "quadrupole_coupling_size_MHz": 245, "highest_NQR_line_MHz": 50.9}, "Hf2": {"Vzz_1e21_V_per_m2": 2.14, "asymmetry": 0.18, "Vzz_axis": "along its bonds to Fe and Ru", "isotope": "177Hf", "quadrupole_coupling_size_MHz": 174, "highest_NQR_line_MHz": 37.2}, "Fe": {"Vzz_1e21_V_per_m2": -1.21, "asymmetry": 0.18}, "Ru1": {"Vzz_1e21_V_per_m2": -0.64, "asymmetry": 0.73, "isotope": "101Ru", "quadrupole_coupling_size_MHz": 7.1, "highest_NQR_line_MHz": 1.96}, "Ru2": {"Vzz_1e21_V_per_m2": 0.41, "asymmetry": 0.79, "isotope": "101Ru", "quadrupole_coupling_size_MHz": 4.58, "highest_NQR_line_MHz": 1.25}, "Ru3": {"Vzz_1e21_V_per_m2": 0.3, "asymmetry": 0.9, "isotope": "101Ru", "quadrupole_coupling_size_MHz": 3.34, "highest_NQR_line_MHz": 0.9}}}, "structure": {"cell": {"a": 4.548, "b": 6.445, "c": 13.642}, "sites": [["Hf", "4g", 0, 0.2471, 0], ["Hf", "8l", 0, 0.2516, 0.3348], ["Fe", "2b", 0, 0.5, 0.5], ["Ru", "2c", 0.5, 0.5, 0], ["Ru", "4i", 0, 0, 0.1665], ["Ru", "4j", 0.5, 0, 0.3333]], "relaxed_in": "r²SCAN", "starting_structure": "a calculated one from the Alexandria database"}, "ground_state": {"method": "r²SCAN", "program": "dft", "energy_above_hull_meV_per_atom": 18, "magnetic_order": "antiferromagnetic"}, "notes_on_the_results": {"notes": ["At Hf1, a coarser mesh of k-points changes the gradient by 10%.", "At Hf2, a coarser mesh of k-points changes the gradient by 12%.", "At Fe, Ru1, Ru2 and Ru3, a coarser mesh of k-points may change the gradient by up to a quarter, or by 0.04 × 10²¹ V/m² where it is small.", "Where the asymmetry is near 1, Vzz's sign and axis say little."]}, "run_times": {"this_property": ["r²SCAN single point with electric field gradients, 2 runs (24 atoms, spin-polarised): 3.6 min (240 k-points) and 9.2 min (480 k-points) on 16 vCPUs (AMD EPYC)."]}}